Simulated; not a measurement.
{"material": "amorphous Ge₄₇Si₁₃Sb₉Te₃₁", "family": "selector and phase-change alloys", "design": {"base": "Ge", "second": "Te", "second_percent": 31, "third": "Sb", "third_percent": 9, "fourth": "Si", "fourth_percent": 13}, "nominal_atomic_percent": {"Ge": 47.0, "Sb": 9.0, "Si": 13.0, "Te": 31.0}, "method": "One cell of this glass, which learned potentials quenched from the melt and DFT then relaxed. One cell's values scatter about the glass's. The melts were cooled under a load, which was chosen to bring six trial glasses near their measured densities. So fast a quench leaves more disorder than a real glass has, and the composition may really crystallise or unmix. VASP then calculated the cells in r²SCAN+rVV10 at one k-point, without spin. A learned potential proposes how the ions follow a strain or a field, and directions in which it slides are pinned. That can leave one cell's modulus a fifth too high. The moduli are Voigt's averages, an upper bound. Neighbours are counted within 0.4 Å of the sum of their covalent radii but not across four-membered rings, and their means are over the atoms. The mean bond length averages each kind of bond's median. The formation energy is from the elements' crystals and molecules, with no correction. The electrons' responses are plain r²SCAN's. The spectrum is of independent electrons on a finer mesh, with the empty bands raised by HSE06's shift. Tauc's line is fitted where α is 100,000 to 400,000 per cm. The index is at 1550 nm, from that spectrum alone. The index leaves out the defects' absorption, below the Tauc gap or under 0.25 eV in r²SCAN. A nearly gapless cell's index can be a fifth from the others'.", "check_against_measurements": {"summary": "Against measurements on chalcogenide films and glasses, this method's mean error, and its root-mean-square error in a change, were: density 3% low and 4% (32 cases, and 1 with no value); Young's modulus 14% low and 20% (32 cases); index 7% high and 11% (18 cases); dielectric constant κ 4% high and 24% (8 cases, and 2 with no value); Tauc gap 22% low and 29% (27 cases). Over amorphous materials of all sorts, they were 1% high and 2% for 50 bond lengths, and 1% high and 13% for 53 coordination numbers. Between like materials the Tauc gap did no better than predicting no change. There were too few cases to judge dielectric constant κ. No formation energy or thermal conductivity was compared.", "properties": {"density": {"bar": "met", "least_change_taken_as_resolved": "10%"}, "Young's modulus": {"bar": "missed, with an error in a change of 20%, against a bar of 13% and 44% for predicting no change", "least_change_taken_as_resolved": "22%"}, "refractive index": {"bar": "missed, with an error in a change of 11%, against a bar of 3.5% and 22% for predicting no change", "least_change_taken_as_resolved": "13%"}, "mean bond length": {"bar": "missed, with an error in a change of 2.7% among films, against a bar of 2% and 22% for predicting no change", "least_change_taken_as_resolved": "4%"}, "mean coordination number": {"bar": "missed, with an error in a change of 13% (15% among films), against a bar of 10% and 69% for predicting no change", "least_change_taken_as_resolved": "17%"}}, "failed": {"Tauc gap, between like materials": "an error in a change of 29%, against a bar of 9% and 24% for predicting no change"}}, "atoms_in_the_cell": {"Ge": 46, "Sb": 8, "Si": 13, "Te": 30}, "density_g_per_cm3": 5.175, "youngs_modulus_gpa": 39.222, "mean_coordination": 3.299, "mean_bond_length_angstrom": 2.579, "formation_energy_ev_per_atom": 0.116, "refractive_index": 4.526, "bulk_modulus_gpa": 28.551, "shear_modulus_gpa": 15.429, "hse06_gap_between_levels_at_gamma_ev": 0.65, "failures": ["It gave no response to a field. Its gap in r²SCAN is under 0.25 eV, which is too narrow for a finite field."], "structure_from_the_learned_potential": {"cubic_cell_side_angstrom": 14.017, "positions_angstrom": {"Ge": [[7.604, 2.321, 10.721], [4.512, 13.051, 8.053], [2.422, 10.795, 3.498], [12.472, 10.851, 4.526], [5.688, 5.552, 10.637], [1.327, 13.673, 5.235], [7.699, 7.911, 5.389], [13.246, 8.387, 6.906], [10.956, 7.844, 2.621], [11.407, 4.133, 3.011], [6.984, 5.304, 0.45], [10.294, 12.188, 12.567], [7.474, 1.144, 12.907], [3.834, 10.023, 10.411], [10.06, 7.238, 4.808], [9.966, 11.078, 6.929], [3.787, 6.91, 3.568], [6.517, 12.841, 9.733], [7.745, 5.549, 12.093], [5.329, 9.952, 0.602], [5.236, 3.045, 7.349], [7.155, 8.726, 11.038], [9.707, 0.416, 13.653], [6.349, 7.301, 9.102], [7.318, 13.529, 2.967], [13.929, 6.828, 5.132], [11.622, 5.301, 5.196], [3.262, 2.454, 2.418], [10.798, 10.307, 2.644], [9.33, 2.871, 3.209], [3.881, 4.336, 3.956], [1.704, 6.946, 9.226], [2.973, 12.175, 11.263], [4.982, 8.877, 12.314], [0.301, 3.603, 13.59], [5.412, 9.558, 8.561], [11.576, 11.707, 8.779], [3.481, 0.658, 4.377], [7.132, 4.272, 6.265], [5.181, 0.776, 6.336], [12.837, 0.554, 1.119], [2.511, 9.884, 5.799], [13.242, 2.473, 2.754], [10.875, 8.772, 6.557], [5.449, 3.233, 9.858], [7.72, 10.422, 5.717]], "Sb": [[7.729, 0.201, 5.645], [4.974, 10.894, 6.331], [3.795, 2.146, 11.655], [2.422, 0.366, 9.816], [7.803, 10.577, 9.27], [8.293, 0.595, 8.833], [13.91, 0.532, 11.345], [2.831, 3.834, 6.429]], "Si": [[6.245, 4.716, 4.066], [0.839, 10.099, 7.514], [4.23, 6.596, 12.192], [6.514, 13.065, 12.202], [2.09, 6.138, 11.42], [2.305, 7.533, 5.356], [1.783, 3.843, 11.674], [0.145, 9.492, 11.247], [7.312, 3.683, 2.21], [6.209, 7.038, 3.729], [8.781, 2.642, 5.561], [7.72, 6.483, 7.294], [1.729, 9.292, 9.523]], "Te": [[1.085, 4.234, 2.095], [8.195, 10.861, 3.093], [11.739, 9.732, 10.543], [3.523, 6.467, 7.348], [13.353, 6.301, 8.558], [13.584, 8.084, 2.849], [0.314, 12.34, 3.04], [9.884, 7.168, 8.431], [10.871, 5.748, 1.004], [4.349, 5.115, 0.219], [9.125, 7.733, 12.367], [10.896, 0.033, 9.825], [4.334, 12.685, 13.437], [1.201, 1.068, 13.854], [13.872, 1.833, 5.226], [0.865, 11.455, 12.689], [9.803, 0.399, 2.32], [4.441, 12.488, 3.186], [10.851, 3.321, 6.841], [11.013, 12.95, 5.462], [7.871, 11.312, 13.384], [11.521, 2.257, 13.433], [9.47, 4.085, 10.86], [13.988, 12.439, 7.846], [6.034, 1.745, 1.134], [7.249, 7.727, 1.494], [11.786, 10.924, 0.35], [13.989, 3.096, 10.074], [0.232, 7.346, 12.668], [2.942, 8.808, 1.75]]}}, "structure_relaxed_by_dft": {"cubic_cell_side_angstrom": 13.976, "positions_angstrom": {"Ge": [[7.586, 2.296, 10.63], [4.7, 13.15, 8.27], [2.446, 10.721, 3.441], [12.448, 10.715, 4.462], [5.703, 5.514, 10.588], [1.402, 13.595, 5.329], [7.638, 8.015, 5.395], [13.24, 8.28, 6.838], [10.93, 7.866, 2.573], [11.388, 4.11, 3.044], [6.954, 5.224, 0.422], [10.103, 12.215, 12.416], [7.27, 1.312, 12.927], [3.811, 9.94, 10.401], [9.968, 7.249, 4.746], [10.041, 11.04, 6.795], [3.801, 6.906, 3.479], [6.552, 12.773, 9.968], [7.792, 5.499, 12.05], [5.299, 9.873, 0.596], [5.246, 3.085, 7.294], [7.138, 8.715, 11.137], [9.506, 0.471, 13.534], [6.453, 7.29, 9.129], [7.263, 13.499, 2.932], [13.943, 6.76, 5.027], [11.516, 5.313, 5.203], [3.206, 2.279, 2.576], [10.735, 10.359, 2.57], [9.301, 2.835, 3.188], [3.874, 4.333, 3.897], [1.694, 6.895, 9.108], [2.939, 12.1, 11.229], [4.905, 8.78, 12.322], [0.293, 3.606, 13.493], [5.442, 9.515, 8.6], [11.537, 11.616, 8.743], [3.646, 0.52, 4.525], [7.176, 4.26, 6.254], [5.262, 0.773, 6.458], [12.936, 0.569, 1.301], [2.497, 9.841, 5.75], [13.376, 2.602, 2.781], [10.896, 8.721, 6.474], [5.44, 3.226, 9.767], [7.692, 10.537, 5.805]], "Sb": [[7.742, 0.137, 5.645], [4.87, 11.013, 6.49], [3.796, 2.037, 11.468], [2.548, 0.205, 9.568], [7.822, 10.551, 9.371], [8.252, 0.516, 8.801], [13.245, 0.679, 11.637], [2.84, 3.864, 6.371]], "Si": [[6.248, 4.76, 4.099], [0.798, 10.058, 7.448], [4.183, 6.49, 12.126], [6.468, 13.067, 12.379], [2.076, 6.02, 11.276], [2.341, 7.531, 5.258], [1.769, 3.723, 11.53], [0.124, 9.381, 11.178], [7.239, 3.676, 2.274], [6.199, 7.063, 3.688], [8.782, 2.59, 5.558], [7.706, 6.479, 7.236], [1.707, 9.231, 9.444]], "Te": [[1.072, 4.496, 1.938], [8.162, 10.847, 3.132], [11.651, 9.647, 10.512], [3.596, 6.497, 7.258], [13.24, 6.258, 8.538], [13.546, 8.262, 2.849], [0.329, 12.365, 3.131], [9.852, 7.192, 8.429], [10.903, 5.717, 1.009], [4.334, 4.965, 0.158], [9.165, 7.689, 12.392], [10.976, 0.195, 9.387], [4.212, 12.607, 13.462], [1.22, 1.044, 13.757], [13.97, 1.877, 5.258], [0.806, 11.362, 12.618], [9.758, 0.375, 2.234], [4.549, 12.32, 3.193], [10.879, 3.269, 6.82], [10.998, 13.003, 5.375], [7.839, 11.229, 13.479], [11.494, 2.206, 13.392], [9.482, 4.054, 10.728], [13.891, 12.418, 7.72], [5.785, 1.769, 1.432], [7.223, 7.671, 1.433], [11.722, 11.312, 0.373], [13.87, 2.927, 9.981], [0.173, 7.199, 12.554], [2.899, 8.729, 1.659]]}}, "run_times": ["melt and quench on a learned NEP in LAMMPS, and an anneal on PET-MAD-S 1.6, 6 runs (97 to 103 atoms): 720 to 1,389 s each on 4 vCPUs (AMD EPYC, Intel Xeon).", "r²SCAN+rVV10 relaxation in VASP, 6 runs (97 to 103 atoms): 312 to 672 s each on 16 vCPUs (AMD EPYC, Intel Xeon).", "r²SCAN response to a field in VASP (97 atoms): 1,896 s on 16 vCPUs (Intel Xeon).", "r²SCAN+rVV10 force constants in VASP (97 atoms): 390 s on 16 vCPUs (AMD EPYC).", "r²SCAN+rVV10 elastic constants in VASP, 6 runs (97 to 103 atoms): 597 to 1,700 s each on 16 vCPUs (AMD EPYC, Intel Xeon).", "HSE06 levels in VASP, 4 runs (97 to 103 atoms): 138 to 186 s each on 16 vCPUs (AMD EPYC, Intel Xeon).", "r²SCAN optical spectrum in VASP, 4 runs (97 to 103 atoms): 291 to 616 s each on 16 vCPUs (AMD EPYC, Intel Xeon).", "r²SCAN response to a field in VASP, with no result, 3 runs: 60 to 118 s each on 16 vCPUs (AMD EPYC)."]}